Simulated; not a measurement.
{"formula": "CdGa2Te2Se2", "space_group": "C2", "property": "orbital make-up of the electronic states", "method": {"name": "r²SCAN+rVV10, with Löwdin's projections of the states", "program": "our DFT code", "known_error": "In our tests on 61 crystals, our DFT code and VASP agreed within 0.05 eV on a centre and 1 point on a share nine times in ten, but another choice of orbitals often changes a share by 10 to 60% of itself, and typically moves a centre by 0.1 eV, or by 0.3 for an early metal's d and 0.7 for a metal's p."}, "notes": ["Our DFT code projects the states on free atoms' orbitals, made orthogonal by Löwdin's method, and our own script averages over energy, so counts and shares are approximate.", "A shell's centre is the mean energy of the middle 80% of its filled states, over all its element's atoms, and its marks are the means around their 10% and 90% points. Its count includes its share of the bonds, so a formally empty shell has one too.", "In our tests against measurement (in arXiv:1505.05245 and arXiv:2007.11150), r²SCAN put the d states of Zn and Cd 1.6 to 3.2 eV too high.", "Energies are from the valence-band top, and states are counted down to −17 eV. A shell may have gaps between its marks, so its centre is a mean and needn't be a level. Weight in a distant band can pull a mark far out, and the centre too.", "The shares of the highest filled and the lowest empty state are means over any states that are degenerate with them. Those within 0.3 eV can differ, since a flatter band nearby can outweigh that state.", "These states are calculated without spin–orbit coupling, which would split Se 4p and Te 5p.", "The remaining notes are on the crystal's structure and ground state.", "The gap in r²SCAN+rVV10 is typically 20 to 30% too narrow, by our tests.", "With spin–orbit coupling a gap in r²SCAN+rVV10 is usually too narrow, so it needn't be nearer the real one than the gap without."], "caution": "Some of these results are doubtful; see the notes after them.", "values": {"filled_shells": {"Cd 4d": {"electrons_per_atom": 10.0, "centre_eV": -8.32, "lower_mark_eV": -8.4, "upper_mark_eV": -8.2}, "Ga 4s": {"electrons_per_atom": 1.1, "centre_eV": -7.02, "lower_mark_eV": -12.7, "upper_mark_eV": -4.3}, "Ga 4p": {"electrons_per_atom": 1.8, "centre_eV": null, "lower_mark_eV": null, "upper_mark_eV": -1.5}, "Te 5s": {"electrons_per_atom": 1.7, "centre_eV": -10.68, "lower_mark_eV": -11.4, "upper_mark_eV": -5.8}, "Te 5p": {"electrons_per_atom": 4.4, "centre_eV": -2.1, "lower_mark_eV": -5.1, "upper_mark_eV": -0.5}, "Se 4p": {"electrons_per_atom": 4.6, "centre_eV": -2.57, "lower_mark_eV": -5.6, "upper_mark_eV": -0.8}}, "shares_within_0.3_eV_of_the_valence_band_top_percent": {"Te 5p": 64, "Se 4p": 26, "Ga 4p": 4, "Te 5s": 2, "Cd 4d": 1, "the rest": 3}, "shares_within_0.3_eV_of_the_conduction_band_bottom_percent": {"Ga 4s": 22, "Se 4p": 13, "Te 5p": 13, "Ga 4p": 10, "Te 5s": 3, "the rest": 40}, "shares_of_the_highest_filled_state_percent": {"Te 5p": 64, "Se 4p": 28, "Ga 4p": 4, "Te 5s": 2, "Cd 4d": 1, "the rest": 2}, "shares_of_the_lowest_empty_state_percent": {"Ga 4s": 24, "Se 4p": 15, "Te 5p": 9, "Te 5s": 7, "Ga 4p": 3, "the rest": 42}}, "structure": {"cell": {"a": 8.337, "b": 11.155, "c": 5.944, "beta": 133.25}, "sites": [["Cd", "2a", 0, 0, 0], ["Ga", "2a", 0, 0.5013, 0], ["Ga", "2b", 0, 0.2643, 0.5], ["Te", "4c", 0.217, 0.6464, 0.4739], ["Se", "4c", 0.228, 0.3689, 0.9931]], "relaxed_in": "r²SCAN+rVV10", "starting_structure": "a calculated one, made by putting other elements into a structure from the Materials Project or the Crystallography Open Database and relaxing it with the learned potential PET-OMat"}, "ground_state": {"method": "r²SCAN+rVV10", "program": "our DFT code", "energy_above_hull_meV_per_atom": 12, "magnetic_order": "none"}, "notes_on_the_results": {"notes": ["Part of Ga 4p lies far down, among the s bands, which pull its lower mark down to −12.4 eV, and can pull its centre too, which comes out at −5.02 eV, so neither is given as a value.", "The rest of the states lies in shells that aren't named, such as most elements' outer s, or in no orbital, as between the atoms. At the conduction-band bottom it is so large that the named shells are a poor description. Most metals' empty p shells aren't projected on, so their neighbours' counts and shares take in part of that weight."]}, "run_times": {"this_property": ["Our DFT code, r²SCAN+rVV10 single point with density of states (7 atoms, 5×5×5 k-mesh, 11×11×11 k-mesh for the density of states): 59 s on 16 vCPUs (Intel Xeon)."]}}